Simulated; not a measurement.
{"formula": "CrTa2O6", "space_group": "P2_1/c", "property": "relaxed structure and formation energy", "method": {"name": "r²SCAN+U (U = 1 eV on Cr)", "program": "dft", "known_error": "On oxides and halides with a U in our tests, it missed measured formation enthalpies by 0.03 eV per atom and volumes by 1% on average. Its competing phases and elements may have used any of our builds. Put on one zero, their energies agreed within 0.13 meV per atom in nine of ten, but about one magnetic run in fifty ended in another state."}, "notes": ["A learned potential took the relaxation's first steps, and DFT finished it. No distortion of lower symmetry was looked for, except any that an order of spins or orbitals brings, so the crystal may be unstable against one.", "The values with spin–orbit coupling rest on a further run, with no atom moved and the spins started along c. All the others leave it out.", "The hull is built from a list of measured and predicted phases of these elements, in the same method. Most of those were relaxed by a learned potential and then loosely by DFT, which in a few left the potential's cell as it was.", "The energies of the metals with a U, and of O₂, F₂ and Cl₂, each have a shift that is fitted to measured formation enthalpies.", "A label such as O1 counts that element's sites, in the structure's order.", "The formation energy is relative to Cr's fitted energy, bcc Ta and O₂'s fitted energy.", "In our tests on oxides, the gap in r²SCAN with a U missed measured ones by 0.5 eV on average, and was about as often too wide as too narrow.", "r²SCAN+U can choose the wrong magnetic order, or give one to a crystal that really has none."], "caution": "Some of these results are doubtful; see the notes after them.", "values": {"formation_energy_eV_per_atom": -2.913, "energy_above_hull_meV_per_atom": 22, "band_gap_eV": 0.4, "gap_is_direct": false, "least_direct_gap_eV": 0.65, "density_g_per_cm3": 8.1, "volume_Å3_per_atom": 11.62, "magnetic_order": "antiferromagnetic", "kind_of_order_is_decided_in_this_method": true, "net_moment_μB_per_formula_unit": 0.0, "formation_energy_with_spin_orbit_eV_per_atom": -2.909, "band_gap_with_spin_orbit_eV": 0.38, "dimensions_of_bonding": 3, "is_polar": false, "nearest_neighbours_Å": {"Ta–O": 1.95, "Cr–O": 2.05}, "neighbours": {"Cr": "6 O (2 at 2.05, 2 at 2.09 and 2 at 2.26 Å) [CrO₆ octahedron, uneven bonds, angles 79 to 101°]", "Ta": "6 O at 1.95 to 2.02 Å [TaO₆ octahedron, angles 79 to 97°]", "O1": "2 Ta at 2.01 and 2.02 Å and 1 Cr at 2.05 Å", "O2": "2 Ta at 1.99 and 2.02 Å and 1 Cr at 2.09 Å", "O3": "2 Ta at 1.95 and 1.96 Å (140° apart) and 1 Cr at 2.26 Å"}, "shortest_distances_of_other_pairs_Å": {"Cr–Ta": 3.08, "Ta–Ta": 3.11}, "lowest_mixture_of_other_formulas": [{"formula": "Ta2O5", "space_group": "C2/c", "share_of_atoms": 0.518, "formation_energy_eV_per_atom": -3.196, "structure_is_by_analogy": true}, {"formula": "CrTaO4", "space_group": "I4_1md", "share_of_atoms": 0.444, "formation_energy_eV_per_atom": -2.875, "structure_is_from": "the Materials Project"}, {"formula": "Cr", "share_of_atoms": 0.037}], "energy_above_that_mixture_meV_per_atom": 22}, "measured": ["The measured magnetic order is antiferromagnetic, at 6 K, by neutron diffraction, on a powder (Saes et al., Journal of Solid State Chemistry, 1998).", "The measured Néel temperature is 10.3 K, by neutron diffraction, on a powder (Saes et al., Journal of Solid State Chemistry, 1998).", "The measured Weiss temperature is −30 K, from the magnetic susceptibility, on a powder (Saes et al., Journal of Solid State Chemistry, 1998).", "A real order can be non-collinear, or repeat over a longer distance than any of the few arrangements that are calculated.", "Measured: volume 11.64 Å³/atom (diffraction)."], "structure": {"cell": {"a": 4.748, "b": 4.756, "c": 10.319, "beta": 116.14}, "sites": [["Cr", "2a", 0, 0, 0], ["Ta", "4e", 0.3322, 0.0163, 0.3326], ["O", "4e", 0.0266, 0.1867, 0.8264], ["O", "4e", 0.3103, 0.6893, 0.9989], ["O", "4e", 0.3913, 0.226, 0.1839]], "relaxed_in": "r²SCAN+U (U = 1 eV on Cr)", "before_relaxation": {"source": "a calculated one from the Materials Project", "space_group": "P2_1/c", "cell": {"a": 4.818, "b": 4.83, "c": 10.447, "beta": 116.05}, "sites": [["Cr", "2a", 0, 0, 0], ["Ta", "4e", 0.3302, 0.0124, 0.332], ["O", "4e", 0.0263, 0.1889, 0.8235], ["O", "4e", 0.313, 0.6861, 0.9993], ["O", "4e", 0.3989, 0.2272, 0.1884]]}}, "notes_on_the_results": {"notes": ["Through its 6 O, Cr shares edges with 2 Ta, and corners with 8 Ta. Through its 6 O, Ta shares edges with 1 Cr and 1 Ta, and corners with 4 Cr and 4 Ta (Ta–O–Ta 135 to 140°).", "Another structure of this formula, one from the Materials Project in space group P-1, is level with the crystal, and has nearly the same volume.", "Another structure of this formula, one from the Materials Project in space group P4_2/mnm, lies 5 meV per atom above the crystal, which counts as a tie, and its volume is about 2% smaller.", "The lowest calculated mixture of competing phases rests on the fitted energy of Cr, with which that metal's compounds are usually off by 0.1 eV for each of its atoms, and seldom by over 0.3. Alloys and other metal-rich compounds of Cr are left out in r²SCAN+U, and one of them might lower the mixture.", "Occupations of the d shells' natural orbitals, out of 1 for each spin, with U = 1 eV on Cr: Cr, majority 0.98, 0.97 × 2, 0.87, 0.23 and minority 0.16, 0.11, 0.05, 0.04 × 2.", "The electrons with a U may settle in several states, and this is the lowest that a search found in this cell.", "The band gap is indirect, from the zone-boundary point k = (0.5, 0, −0.5) to a point near k = (0, 0.13, 0). The least direct gap lies at a point near k = (0.35, 0, −0.23). Here k is in the reciprocal axes of the conventional cell."]}, "run_times": {"relaxation_and_ground_state": ["r²SCAN+U single point, 5 runs (18 atoms, spin-polarised): from 12 s (24 k-points, light settings) to 38 s (192 k-points) on 4 vCPUs, summing to 2.3 min.", "r²SCAN+U single point, 12 runs (spin-polarised): from 9 s (18 atoms, 100 k-points, light settings) to 45 s (36 atoms, 48 k-points, light settings) on 16 vCPUs (AMD EPYC), summing to 4.3 min.", "r²SCAN+U single point (18 atoms, 24 k-points, spin-polarised, light settings): 3 s on one H100 GPU.", "r²SCAN+U search for the lowest filling of the orbitals, 2 runs (18 atoms, 12 k-points, spin-polarised, light settings): 6 to 43 s each on 4 vCPUs.", "r²SCAN+U relaxation (18 atoms, 100 k-points, spin-polarised, 10 steps): 6 s on one H100 GPU.", "r²SCAN+U relaxation (18 atoms, 180 k-points, spin-polarised, 6 steps): 44 s on 16 vCPUs (AMD EPYC).", "r²SCAN+U single point with band energies, 3 runs (18 atoms, spin-polarised): from 14 s (64 k-points, bands at 16 k-points) to 28 s (180 k-points, bands at 261 k-points) on 16 vCPUs (AMD EPYC), summing to 59 s.", "r²SCAN+U single point with band energies (18 atoms, 180 k-points, bands at 74 k-points, spin-polarised): 4 s on one H100 GPU.", "r²SCAN+U+SOC single point with band energies (18 atoms, 64 k-points, bands at 16 k-points): 67 s on 16 vCPUs (AMD EPYC).", "Together these used 2.1 vCPU-hours and 13 s of an H100."]}}